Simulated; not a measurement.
{"formula": "HfSiO4", "space_group": "I4_1/amd", "property": "point defect", "of": {"defect": "interstitial F"}, "method": {"name": "r²SCAN supercell at one k-point, searched from several starting structures in PBEsol, corrected for its size, and set against HSE06's band edges, with the energies of the states that are stable or nearly so from a larger supercell of 252 atoms", "program": "VASP 6.6.1, with our DFT code for the band edges and the permittivity, and pydefect 0.10.1 for the correction", "known_error": "This sort of defect wasn't checked systematically, but donors' levels deeper than 0.1 eV were 0.4 eV from measured ones on average, and anion vacancies' 0.6 eV, and localised holes were up to 0.8 eV too deep; formation energies were 0.5 eV off for Schottky and Frenkel pairs, nearly all in halides, and a like calculation of neutral oxygen vacancies was 0.8 eV off; those tests had no larger supercell."}, "notes": ["The remaining notes are on the crystal's structure and ground state.", "The gap in r²SCAN is typically 20 to 30% too narrow, by our tests."], "caution": "Some of these results are doubtful; see the notes after them.", "values": {"host_band_gap_eV": 7.24, "stable_charges": [1, 0, -1], "further_charges_may_be_stable": true, "transition_levels": [{"charges": "+1/0", "above_valence_band_eV": null, "below_conduction_band_eV": null}, {"charges": "0/-1", "above_valence_band_eV": 2.35, "below_conduction_band_eV": 4.89, "kind": "hole localised at the defect"}], "formation_energy_with_fermi_level_at_valence_band_top_eV": {"+1": 1.88, "0": 3.67, "-1": 6.01}, "formation_energy_with_fermi_level_in_mid_gap_eV": 2.39, "growth_for_these_energies": {"favours_the_defect": "most", "chemical_potentials_from_elements_at_0_K_eV": {"F": -2.73}, "in_equilibrium_with": ["O₂ gas at 1000 K and 1 bar", "solid SiO₂ from the Materials Project", "solid HfF₄ from the Materials Project"]}, "unpaired_electrons": {"+1": 0, "0": 1, "-1": 0}, "capture_of_a_carrier": {"charge_before": 0, "captures": "electron", "zero_phonon_line_eV": 4.89, "relaxation_energy_eV": 1.96, "mean_phonon_energy_meV": 74, "huang_rhys_factor": 26.4, "classical_barrier_to_nonradiative_capture_eV": 1.09, "emission_peak_if_radiative_eV": 2.93, "emission_width_at_300_K_eV": 0.95}}, "structure": {"origin_choice": 2, "cell": {"a": 6.582, "c": 5.971}, "sites": [["Hf", "4a", 0, 0.75, 0.125], ["Si", "4b", 0, 0.25, 0.375], ["O", "16h", 0, 0.0654, 0.1949]], "relaxed_in": "r²SCAN", "starting_structure": "a measured one from the Crystallography Open Database"}, "ground_state": {"method": "r²SCAN", "program": "our DFT code", "energy_above_hull_meV_per_atom": 0, "magnetic_order": "none"}, "notes_on_the_results": {"notes": ["Charges from +3 to −1 were calculated, in a supercell of 96 atoms whose images lie 11.1 Å apart. There, at one mean-value k-point, away from Γ, VASP relaxed 25 defect structures with PBEsol, and then, with r²SCAN, the best at each charge that the defect held. A relaxation stops, often at its first step in the second functional, once it is predicted to gain under 4 meV more in the first or 8 meV in the second, and that gain is counted. One that runs out of steps may have up to 50 meV left. The size correction (after Kumagai and Oba) uses a static permittivity of 11.6.", "Aligned by the mean electrostatic potential, HSE06's valence-band top lies 0.81 eV below r²SCAN's, and its conduction-band bottom 0.50 eV above r²SCAN's, whose gap is 5.94 eV with the supercell's settings. These values leave out spin–orbit coupling, which hardly changes the ground state's gap. Unless it is said below, a deep level stays put while those edges move, so its depth changes by that edge's shift.", "With r²SCAN, VASP also relaxed the states that are stable or nearly so in a larger supercell, of 252 atoms whose images lie 14.5 Å apart, and corrected them likewise. That changed their energies by −0.02 eV at +1, −0.03 eV at 0 with the hole trapped and 0.00 eV at −1. The results include those changes, while the structures, the relaxation that follows a capture and any other state's energy are the first cell's. Counting from the valence-band top, the first cell alone gave (+1/0) unsettled at 1.79 eV; (0/−1) at 2.32 eV.", "The level (+1/0) isn't settled, since if the localised hole comes out too deep, it comes out too near the valence band. The crossing (+1/−1) doesn't depend on that, and lies 2.07 eV above the valence-band top. At the level (0/−1) the hole is localised on and around one O (one with 2 Hf and 1 Si neighbours). Its energy is taken from the orbital that it empties, in the distorted cell with that orbital filled, since r²SCAN would spread it out, and moves with the valence-band top from r²SCAN to HSE06.", "At a charge of −1, it has 2 Si at 1.84 Å and 4 O at 2.20 Å. At a charge of +1, it has 1 Si at 1.63 Å and 1 Hf at 2.28 Å, and one O atom has moved 1.9 Å away from it. At a charge of 0 the defect has the localised hole. 60% of its orbital is on one O, with 29% on one F nearby. The O's bond to Si, of 1.67 Å, lengthens by 0.06 Å, and its 2 bonds to Hf, of 2.09 to 2.33 Å, lengthen by between 0.07 and 0.19 Å. The O moves 0.24 Å relative to those neighbours. A bond breaks between one F and one Si, which part from 1.85 to 2.57 Å.", "From its element at 0 K, whatever else that would form, it costs 2.73 eV less.", "At a charge of 0 the defect can capture an electron from the conduction-band bottom, which frees 4.89 eV. The atoms then move, by 4.1 amu^½ Å in mass-weighted distance, and give 1.96 eV to phonons, so the emission peaks at 2.93 eV. Of that relaxation, 0.38 eV is the correction for the cell's size, mostly for the ions' polarisation beyond it. The motion and its forces are only those within the cell. By the forces that set off that motion, the phonons' mean energy is 74 meV, and so the Huang–Rhys factor is 26. That makes the band 0.90 eV wide at half its height in the cold, and 0.95 eV at 300 K. The two states' parabolas cross 1.1 eV up, which is the classical barrier to capture without light. Any error in HSE06's gap passes into these energies. Stiff modes rule the phonons' mean energy, so the Huang–Rhys factor is a lower bound. The electron is taken from its band's edge, though by this method it first traps itself in this crystal, by 0.55 eV, which would lower the zero-phonon line by as much. In our tests in GaN, this method's emission peaks were 0.15 to 0.9 eV too low.", "These further numbers aren't settled. A state at a charge of +2 isn't counted, since this method can't put a further, loosely held hole on the same footing as the trapped first one. If it is counted, then by r²SCAN's own states, at +3, +2, +1, 0 and −1, without the trapped one, (+2/+1) lies 0.78 eV above the valence-band top.", "By this method a hole also traps itself in the perfect crystal, by 0.36 eV, so no more than the rest of its depth binds it to the defect.", "These numbers aren't settled, and are only for information. Counted from the valence-band top, the runs put the level (+1/0) at 1.78 eV.", "F₂ and O₂ are taken as no richer than at 1000 K and 1 bar, and all else is at 0 K. With the Fermi level less than 1.23 eV below the conduction-band bottom its energy is below zero, so it would form until it had pushed the Fermi level back.", "The charge 0 is stable by only 0.28 eV, which is within this method's error, so it may not be stable at all. Only its likeliest places were calculated, so a lower one may have been missed. Only the nearest neighbours are listed, so longer bonds may be left out. HSE06 often makes so wide a gap too narrow, by a few tenths of an eV or, in the widest, by over 2 eV, so levels may lie further from one edge or both than is given, and one just inside the true gap may be missed. The edges' error also passes into the formation energies of charged states, and of those with a shallow or localised carrier.", "The functionals r²SCAN, HSE06 and DD-RSH-CAM agree that this defect can turn positive (a donor level) or negative (an acceptor level), but not on its charges: in r²SCAN it is stable at a charge of +1, 0 and −1; in HSE06 at +2, +1 and −1; in DD-RSH-CAM at +3, +2, +1 and −1. A level counts here however deep it is, and needn't dope the crystal. In r²SCAN a state at a disputed charge isn't counted, so that difference may not be real. Further charges may be stable in r²SCAN. Of the levels that can be compared, (+2/+1) differs most: HSE06 and DD-RSH-CAM put it 10% and 21% of the way up their gaps, and differ by 11% of the gap. Levels that aren't settled in r²SCAN are left out of this comparison, and the functionals may differ more on those. These results aren't independent: each hybrid starts from r²SCAN's structures and spins and tries no other charge, and r²SCAN takes HSE06's band edges.", "Across a series of dopants between the atoms in this crystal, r²SCAN, HSE06 and DD-RSH-CAM agree on the trend of the levels that all three give as values. Among 6 dopants, 15 pairs of those levels have the same charges and lie at least 5% of the gap apart in some functional, and all three put 15 of these pairs in the same order. That leaves out any level that one of them doesn't settle, on which they may agree less. On whether a dopant can turn positive, negative, both or neither anywhere in the gap, they agree for 5 of the 5 whose stable charges all three give."]}, "run_times": {"this_property": ["Our DFT code, r²SCAN single point (12 atoms, 4×4×4 k-mesh): 4 s on 4 vCPUs (AMD EPYC 9R45).", "Our DFT code, HSE06 single point with band energies (12 atoms, 45 k-points, bands at 6 k-points): 41 s on 16 vCPUs (AMD EPYC).", "Our DFT code, r²SCAN single point with band energies (12 atoms, 192 k-points, bands at 4 k-points): 10 s on 4 vCPUs (AMD EPYC).", "Our DFT code, r²SCAN DFPT Γ-point phonons, permittivity and Born charges with their ground state (12 atoms, 4×4×4 k-mesh, further k-points of its own for the field's response): 31 s on 4 vCPUs (AMD EPYC 9R45).", "pydefect, finite-size charge corrections, 36 runs: 2 to 4 s each on 4 vCPUs, summing to 82 s.", "Its runs, timed or not, include those on the perfect crystal, and any on an element, but not those behind its hull of competing phases."]}}